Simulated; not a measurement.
{"formula": "Ba2NiP", "space_group": "Imm2", "property": "relaxed structure and formation energy", "method": {"name": "r²SCAN+rVV10", "program": "dft", "known_error": "On layered crystals in our tests, it missed measured formation enthalpies by 0.08 eV per atom and volumes by 1.9% on average. Its competing phases and elements may have used any of our builds. Put on one zero, their energies agreed within 0.13 meV per atom in nine of ten, but about one magnetic run in fifty ended in another state."}, "notes": ["A learned potential took the relaxation's first steps, and DFT finished it. No distortion of lower symmetry was looked for, except any that an order of spins or orbitals brings, so the crystal may be unstable against one.", "The hull is built from a list of measured and predicted phases of these elements, in the same method. Most of those were relaxed by a learned potential and then loosely by DFT, which in a few left the potential's cell as it was.", "In our tests the cohesive energies of 22 transition metals missed by 0.4 eV per atom on average, and a compound carries its elements' errors in proportion.", "The states at the Fermi level are averaged over about 0.1 eV.", "A label such as Ba1 counts that element's sites, in the structure's order.", "The formation energy is relative to bcc Ba, ferromagnetic fcc Ni and black P (measured enthalpies usually start from red P or else from white P, which lies higher).", "Our list of phases has no other structure of this formula, so none was compared.", "r²SCAN+rVV10 can give a metal moments that are too large, or that the real one lacks, and can choose the wrong order."], "caution": "Some of these results are doubtful; see the notes after them.", "structure": {"cell": {"a": 4.108, "b": 4.347, "c": 16.079}, "sites": [["Ba", "2a", 0, 0, 0], ["Ba", "2b", 0, 0.5, 0.2665], ["Ni", "2a", 0, 0, 0.4017], ["P", "2b", 0, 0.5, 0.8597]], "relaxed_in": "r²SCAN+rVV10", "before_relaxation": {"source": "a calculated one from the Alexandria database", "space_group": "Imm2", "cell": {"a": 4.158, "b": 4.407, "c": 16.368}, "sites": [["Ba", "2a", 0, 0, 0], ["Ba", "2b", 0, 0.5, 0.27], ["Ni", "2a", 0, 0, 0.4043], ["P", "2b", 0, 0.5, 0.8618]]}}, "values": {"formation_energy_eV_per_atom": -0.665, "energy_above_hull_meV_per_atom": 129, "cohesive_energy_eV_per_atom": 3.89, "band_gap_eV": 0.0, "states_at_fermi_level_per_eV_per_atom": 0.34, "unenhanced_sommerfeld_coefficient_mJ_per_K2_per_mol_of_atoms": 0.8, "density_g_per_cm3": 4.21, "volume_Å3_per_atom": 35.89, "magnetic_order": "ferromagnetic", "kind_of_order_is_decided_in_this_method": false, "net_moment_μB_per_formula_unit": 1.0, "dimensions_of_bonding": 2, "is_polar": true, "nearest_neighbours_Å": {"Ni–P": 2.16, "Ba–Ni": 3.07, "Ba–P": 3.13}, "neighbours": {"Ba1": "2 P at 3.13 Å (88° apart)", "Ba2": "2 Ni at 3.07 Å and 4 P at 3.34 Å", "Ni": "2 P at 2.16 Å (144° apart) and 2 Ba at 3.07 Å", "P": "2 Ni at 2.16 Å (144° apart) and 6 Ba (2 at 3.13 and 4 at 3.34 Å)"}, "lowest_mixture_of_other_formulas": [{"formula": "Ba5P3", "space_group": "P6_3/mcm", "share_of_atoms": 0.667, "formation_energy_eV_per_atom": -1.191, "structure_is_by_analogy": true}, {"formula": "Ni", "share_of_atoms": 0.25}, {"formula": "Ba", "share_of_atoms": 0.083}], "energy_above_that_mixture_meV_per_atom": 129}, "notes_on_the_results": {"notes": ["Through its 2 P, Ba1 shares edges with 2 Ba, and corners with 6 Ba (Ba–P–Ba 88 to 141°). Through its 4 P, Ba2 shares edges with 6 Ba, and corners with 8 Ba (Ba–P–Ba 127 to 141°). That count leaves out Ni.", "The strongest bonds, judged by their lengths, form layers, and the shortest contact between those is Ba–Ba at 4.80 Å.", "The magnetic order is undecided, since a rougher run with opposed spins, which are slight within the atomic spheres, ended near or below parallel spins and wasn't followed up."]}, "run_times": {"relaxation_and_ground_state": ["The learned potential PET-OMat, first guess at the structure, which DFT may not use (4 atoms): 11 s on 4 vCPUs (AMD EPYC).", "r²SCAN+rVV10 single point, 7 runs (4 atoms): from 15 s (64 k-points, spin-polarised) to 30 s (400 k-points, spin-polarised, light settings) on 4 vCPUs (Intel Xeon), summing to 2.8 min.", "r²SCAN+rVV10 single point, 4 runs (8 atoms, spin-polarised, light settings): from 11 s (160 k-points) to 21 s (200 k-points) on 16 vCPUs (Intel Xeon), summing to 65 s.", "r²SCAN+rVV10 relaxation, 3 runs (4 atoms): from 22 s (1,600 k-points, 5 steps) to 70 s (1,728 k-points, spin-polarised, 4 steps) on 16 vCPUs, summing to 1.9 min.", "r²SCAN+rVV10 relaxation (4 atoms, 243 k-points, 6 steps): 36 s on 4 vCPUs (Intel Xeon).", "r²SCAN+rVV10 single point with band energies (4 atoms, 1,728 k-points, bands at 282 k-points, spin-polarised): 50 s on 16 vCPUs (Intel Xeon).", "Together these used 76 vCPU-minutes."]}}